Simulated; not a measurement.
{"formula": "La2Pd2Al", "space_group": "Immm", "property": "orbital make-up of the electronic states", "method": {"name": "r²SCAN, with Löwdin's projections of the states", "program": "our DFT code", "known_error": "In our tests on 61 crystals, our DFT code and VASP agreed within 0.05 eV on a centre and 1 point on a share nine times in ten, but another choice of orbitals often changes a share by 10 to 60% of itself, and typically moves a centre by 0.1 eV, or by 0.3 for an early metal's d and 0.7 for a metal's p."}, "notes": ["Our DFT code projects the states on free atoms' orbitals, made orthogonal by Löwdin's method, and our own script averages over energy, so counts and shares are approximate.", "A shell's centre is the mean energy of the middle 80% of its filled states, over all its element's atoms, and its marks are the means around their 10% and 90% points. Its count includes its share of the bonds, so a formally empty shell has one too.", "Energies are from the Fermi level, and states are counted down to −12 eV, or −17 for La 5d and Al 3p. A shell may have gaps between its marks, so its centre is a mean and needn't be a level. Weight in a distant band can pull a mark far out, and the centre too.", "Densities of states are of both spins, and are converged to about 5%, except beside narrow peaks and in dips. Those at the Fermi level are averaged over about 0.1 eV, so beside a steep edge they take in its tail.", "The rest of the states lies in shells that aren't named, such as most elements' outer s, or in no orbital, as between the atoms. Most metals' empty p shells aren't projected on, so their neighbours' counts and shares take in part of that weight.", "The d shell of La is wide enough to take in part of the neighbours' states, so its weight in the filled states and at the Fermi level can be too high.", "The f shell of La is empty in the free atom, so its count is mixed in from other states, and its weight in the filled states and at the Fermi level depends much on the projection."], "caution": "The crystal's structure or ground state is in some doubt; see the notes after the results.", "values": {"filled_shells": {"La 5d": {"electrons_per_atom": 2.1, "centre_eV": -2.13, "lower_mark_eV": -4.8, "upper_mark_eV": -0.3}, "La 4f": {"electrons_per_atom": 0.2, "centre_eV": -1.89, "lower_mark_eV": -4.0, "upper_mark_eV": -0.2}, "Pd 4d": {"electrons_per_atom": 9.2, "centre_eV": -3.43, "lower_mark_eV": -4.3, "upper_mark_eV": -2.3}, "Al 3p": {"electrons_per_atom": 2.1, "centre_eV": -1.99, "lower_mark_eV": -4.3, "upper_mark_eV": -0.3}}, "states_at_the_fermi_level_per_eV_per_atom": 0.7, "mean_states_per_eV_per_atom_in_ranges_from_the_fermi_level": {"−1.5 to 0 eV": 0.61, "−0.3 to 0 eV": 0.69, "0 to 0.3 eV": 0.6, "0 to 1.5 eV": 0.92}, "shares_at_the_fermi_level_percent": {"La 5d": 47, "Al 3p": 23, "Pd 4d": 12, "La 4f": 6, "the rest": 12}, "states_at_the_fermi_level_per_eV_per_atom_of_its_element": {"La 5d": 0.83, "La 4f": 0.11, "Pd 4d": 0.21, "Al 3p": 0.79}}, "structure": {"cell": {"a": 4.507, "b": 5.803, "c": 8.896}, "sites": [["La", "4i", 0, 0, 0.2985], ["Pd", "4g", 0, 0.2553, 0], ["Al", "2b", 0, 0.5, 0.5]], "relaxed_in": "r²SCAN", "starting_structure": "a calculated one from the Alexandria database"}, "ground_state": {"method": "r²SCAN", "program": "our DFT code", "energy_above_hull_meV_per_atom": 21, "magnetic_order": "none"}, "notes_on_the_results": {"notes": ["Within 1.5 eV of the Fermi level the density of states, per eV and atom and averaged over about 0.1 eV, is highest (1.32) at +1.20 eV. Within 1.5 eV of the Fermi level it is lowest (0.32) at the lower end of that range.", "The remaining notes are on the crystal's structure and ground state.", "Another structure of this formula, one from Alexandria in space group C2/c, lies 5 meV per atom below the crystal."]}, "run_times": {"this_property": ["Our DFT code, r²SCAN single point with density of states (5 atoms, 10×10×10 k-mesh, 18×18×18 k-mesh for the density of states): 26 s on 16 vCPUs (Intel Xeon)."]}}